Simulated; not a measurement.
{"formula": "Sr2Ir3Ge", "space_group": "R-3m", "property": "electric field gradients and quadrupole couplings", "method": {"name": "r²SCAN", "program": "dft", "known_error": "These runs use's own PAW data, which differ from the ground state's."}, "notes": ["The gradients are for atoms at rest. Vzz is the tensor's principal value of largest size. A coupling is the size of eQVzz/h, for the isotope's tabulated quadrupole moment Q (Stone, IAEA, INDC(NDS)-0833, 2021).", "Spin–orbit coupling is left out, which can move the gradients at and beside Ir. In our tests it moved some heavy elements' by next to nothing, and Bi's in Bi₂Se₃ by over half."], "caution": "Some of these results are doubtful; see the notes after them.", "structure": {"cell": {"a": 5.624, "c": 12.522}, "sites": [["Sr", "6c", 0, 0, 0.3756], ["Ir", "9d", 0.5, 0, 0.5], ["Ge", "3a", 0, 0, 0]], "relaxed_in": "r²SCAN", "starting_structure": "a calculated one from the Alexandria database"}, "values": {"sites": {"Sr": {"Vzz_1e21_V_per_m2": -0.35, "asymmetry": 0.0, "isotope": "87Sr", "quadrupole_coupling_size_MHz": 2.6, "highest_NQR_line_MHz": 0.433}, "Ir": {"Vzz_1e21_V_per_m2": -18.8, "asymmetry": 0.2, "Vzz_axis": "at 41° to its shortest bond (to Ge)", "isotope": "191Ir", "quadrupole_coupling_size_MHz": 371, "highest_NQR_line_MHz": 187}, "Ge": {"Vzz_1e21_V_per_m2": -3.02, "asymmetry": 0.0, "isotope": "73Ge", "quadrupole_coupling_size_MHz": 14.3, "highest_NQR_line_MHz": 2.39}}}, "ground_state": {"method": "r²SCAN", "program": "dft", "energy_above_hull_meV_per_atom": 115, "magnetic_order": "none"}, "notes_on_the_results": {"notes": ["By Löwdin's projections in the DFT code, Ir's d orbitals hold 8.11 electrons, and dxy + dx²−y² − (dxz + dyz)/2 − dz² is +0.29, with z along the axis of Vzz. These counts move charge from anions to cations, so they compare only between sites with like neighbours, and to about 0.03 electron. A positive imbalance makes Vzz more positive, but uneven p orbitals, which aren't counted, often outweigh it.", "The gradient at Ir is less sure than the known error says.", "At Sr and Ge, a coarser mesh of k-points may change the gradient by up to a quarter, or by 0.04 × 10²¹ V/m² where it is small.", "The remaining notes are on the crystal's structure and ground state.", "Spin–orbit coupling takes the ground state's density of states at the Fermi level from 0.53 to 0.83 per eV per atom. So large a change may come from a sharp peak, and is then unreliable."]}, "run_times": {"this_property": ["r²SCAN single point with electric field gradients (6 atoms, 16×16×16 k-mesh): 48 s on 4 vCPUs (Intel Xeon).", "r²SCAN single point with electric field gradients on a coarser k-mesh as a check (6 atoms, 12×12×12 k-mesh): 45 s on 4 vCPUs (Intel Xeon).", "r²SCAN single point (6 atoms, 784 k-points): 18 s on 4 vCPUs (Intel Xeon).", "Together these used 7.4 vCPU-minutes."]}}